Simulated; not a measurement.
{"formula": "PrMg", "space_group": "Pm-3m", "property": "orbital make-up of the electronic states", "method": {"name": "r²SCAN, with Löwdin's projections of the states", "program": "our DFT code", "known_error": "In our tests on 61 crystals, our DFT code and VASP agreed within 0.05 eV on a centre and 1 point on a share nine times in ten, but another choice of orbitals often changes a share by 10 to 60% of itself, and typically moves a centre by 0.1 eV, or by 0.3 for an early metal's d and 0.7 for a metal's p."}, "notes": ["Our DFT code projects the states on free atoms' orbitals, made orthogonal by Löwdin's method, and our own script averages over energy, so counts and shares are approximate.", "A shell's centre is the mean energy of the middle 80% of its filled states, over all its element's atoms, and its marks are the means around their 10% and 90% points. Its count includes its share of the bonds, so a formally empty shell has one too.", "Energies are from the Fermi level, and states are counted down to −17 eV. A shell may have gaps between its marks, so its centre is a mean and needn't be a level. Weight in a distant band can pull a mark far out, and the centre too.", "Densities of states are of both spins, and are converged to about 5%, except beside narrow peaks and in dips. Those at the Fermi level are averaged over about 0.1 eV, so beside a steep edge they take in its tail.", "The rest of the states lies in shells that aren't named, such as most elements' outer s, or in no orbital, as between the atoms. Most metals' empty p shells aren't projected on, so their neighbours' counts and shares take in part of that weight.", "The d shell of Pr is wide enough to take in part of the neighbours' states, so its weight in the filled states and at the Fermi level can be too high.", "The remaining notes are on the crystal's structure and ground state.", "Pr is calculated as trivalent, with its 4f electrons held in the core, so their moment and levels are left out. Its PAW file is pslibrary's, regenerated with an added f projector that was set by agreement with VASP."], "caution": "The crystal's structure or ground state is in some doubt; see the notes after the results.", "values": {"filled_shells": {"Pr 5d": {"electrons_per_atom": 2.7, "centre_eV": -1.07, "lower_mark_eV": -2.7, "upper_mark_eV": -0.2}}, "states_at_the_fermi_level_per_eV_per_atom": 1.05, "mean_states_per_eV_per_atom_in_ranges_from_the_fermi_level": {"−1.5 to 0 eV": 0.91, "−0.3 to 0 eV": 0.93, "0 to 0.3 eV": 1.01, "0 to 1.5 eV": 0.83}, "shares_at_the_fermi_level_percent": {"Pr 5d": 82, "the rest": 18}, "states_at_the_fermi_level_per_eV_per_atom_of_its_element": {"Pr 5d": 1.73}}, "structure": {"cell": {"a": 3.923}, "sites": [["Pr", "1a", 0, 0, 0], ["Mg", "1b", 0.5, 0.5, 0.5]], "relaxed_in": "r²SCAN", "starting_structure": "a measured one from the Crystallography Open Database"}, "ground_state": {"method": "r²SCAN", "program": "our DFT code", "energy_above_hull_meV_per_atom": 0, "magnetic_order_without_4f_moments": "none"}, "notes_on_the_results": {"notes": ["Within 1.5 eV of the Fermi level the density of states, per eV and atom and averaged over about 0.1 eV, is highest (1.25) at −0.90 eV. It stays above half of that from −1.28 to +0.47 eV. Within 1.5 eV of the Fermi level it is lowest (0.23) at +0.65 eV.", "The remaining notes are on the crystal's structure and ground state.", "Learned potentials relaxed some other structures of this formula and put them higher, and DFT didn't calculate them, so one may still be lower."]}, "run_times": {"this_property": ["Our DFT code, r²SCAN single point with density of states (2 atoms, 9×9×9 k-mesh, 17×17×17 k-mesh for the density of states): 5 s on 4 vCPUs (AMD EPYC)."]}}